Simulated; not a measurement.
{"formula": "Y6RhZn5", "space_group": "Cmmm", "property": "electric field gradients and quadrupole couplings", "method": {"name": "r²SCAN", "program": "dft", "known_error": "In our tests on 74 crystals, 83 quadrupole couplings of various elements lay typically 10% from the measured ones, and within 25% four times in five, though small ones can be far off."}, "caution": "Some of these results are doubtful; see the notes after them.", "structure": {"cell": {"a": 5.001, "b": 14.984, "c": 7.069}, "sites": [["Y", "4k", 0, 0, 0.2427], ["Y", "8n", 0, 0.3375, 0.2464], ["Rh", "2b", 0.5, 0, 0], ["Zn", "2c", 0.5, 0, 0.5], ["Zn", "4i", 0, 0.1725, 0], ["Zn", "4j", 0, 0.1686, 0.5]], "relaxed_in": "r²SCAN", "starting_structure": "a calculated one from the Alexandria database"}, "values": {"sites": null}, "ground_state": {"method": "r²SCAN", "program": "dft", "energy_above_hull_meV_per_atom": 0, "magnetic_order": "none"}, "notes_on_the_results": {"notes": ["The gradients are for atoms at rest. Vzz is the tensor's principal value of largest size, in 10²¹ V/m², and η its asymmetry. C_Q is the size of eQVzz/h, for ⁶⁷Zn, which has spin 5/2 and Q = +122 mb (Stone, IAEA, INDC(NDS)-0833, 2021). A site's number counts its element's sites in the structure's order. None is given as a value, since a gradient at Zn didn't settle.", "At Zn1, Vzz = +1.11 along c and η = 0.56, so ⁶⁷Zn has C_Q = 3.28 MHz and its highest NQR line at 0.934 MHz. A coarser mesh of k-points changes it by 6%.", "At Zn2, Vzz = −0.68 along c and η = 0.00, so ⁶⁷Zn has C_Q = 2.00 MHz and its highest NQR line at 0.601 MHz. A coarser mesh of k-points changes it by 6%.", "The gradient at Zn3 didn't settle, since its Vzz of about +0.11 changes by 0.04 on a coarser mesh of k-points.", "Vzz at other sites: Y1 +1.98, Y2 −1.23, Rh +1.43.", "At another element's site that isn't called unsure, a coarser mesh of k-points may change the gradient by up to a quarter, or by 0.04 × 10²¹ V/m² where it is small."]}, "run_times": {"this_property": ["r²SCAN single point with electric field gradients (12 atoms, 756 k-points): 19 s on 16 vCPUs (AMD EPYC).", "r²SCAN single point with electric field gradients (12 atoms, 320 k-points): 39 s on 4 vCPUs (AMD EPYC).", "Together these used 7.7 vCPU-minutes."]}}